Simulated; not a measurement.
{"material": "amorphous SiO₂/largely crystalline HfO₂ with an oxide layer of 50% Dy and 50% Gd, at 3.6×10¹⁴ cations/cm²", "family": "thinner and thicker dipole layers between amorphous silica and largely crystalline hafnia", "design": {"dopant": "Dy", "codopant": "Gd", "share": 50, "cations": 4}, "added_cations_1e14_per_cm2": {"Dy": 1.81, "Gd": 1.81}, "method": "Learned potentials made this structure. NEP89 quenched the two films, and PET-MAD relaxed them, and then, with every mass set to 25 u, melted the middle of the stack at 5000 K, held it at 3200 K for 4.5 ps, cooled it to 1400 K in 9 ps and then to 100 K, and relaxed it. r²SCAN in VASP at 420 eV (PAW, Γ point, dipole correction) then relaxed it for up to 12 steps, towards 0.12 eV/Å. Atoms tagged 0 stayed where the potentials put them, and those tagged 2 moved as one body. A threshold shift is the vacuum step of a blank, which is the same stack with a layer of HfO₂, less this stack's. The learned potential is poor for open 4f shells, so it melted Y in place of Dy, and only the DFT relaxation tells the two apart. There Dy is trivalent, with its 4f electrons held in the core, so their levels are left out of the gap. The learned potential is poor for open 4f shells, so it melted Y in place of Gd, and only the DFT relaxation tells the two apart. There Gd is trivalent, with its 4f electrons held in the core, so their levels are left out of the gap. Our DFT code has no PAW file of Eu, Gd or Yb with 4f in the core, so VASP calculated these cells. The undoped ones are our DFT code's. The blank's layer has as many cations as this one. What HSE06 adds to the blank is taken from a blank with eight. No cell was tested for whether bonds still join the silica to the hafnia.", "check_against_measurements": "At this dose the method failed its check. With La, Al and Y, mean shifts from the blank were 0.165 V off, where predicting no shift gives 0.166, though the three came out in the measured order. From the stack with no layer, which wasn't the check's zero, they were 0.05 V off. The measured values were interpolated or scaled from other doses, and the other elements and quantities are unchecked at this one. Measured with Dy alone, in other stacks: about −0.25 V from a 1 nm cap, of which an unknown share reached the interface (Van Elshocht et al., Journal of Vacuum Science and Technology B 27, 209, 2009). Measured with Gd alone, in other stacks: about −0.35 V from a cap of unknown dose, though +0.11 V without the gate's silicon overlayer (Caraveo-Frescas et al., Applied Physics Letters, 2012).", "limits": "There is no silicon channel, gate metal or fixed charge, and the layer was put at the interface by hand. The potentials have no explicit long-range electrostatics. PET-MAD's energies favour large dipoles more than r²SCAN's do, so it probably exaggerates differences between layers. The slab's free faces can set its gap. The melt's height is fixed by an assumed volume for each oxide, which the added thickness mostly repeats.", "note": "This is one small glass. Its step scatters from glass to glass by 0.6 to 1.2 V, depending on the layer, so only the mean of many is a prediction. A state's shares are of its weight inside VASP's PAW spheres, and another division would give other shares.", "caution": "Some of these results are doubtful; see the notes after them.", "zero_of_the_shifts": "The blank only adds HfO₂ to HfO₂, which should shift nothing, yet its vacuum step lies 0.21 ± 0.05 V from that of the stack with no layer, for an unknown cause. So the zero of these shifts is unsure by about that much, and those from the blank were mostly more negative than the measured ones.", "threshold_shift_of_all_cells_V": {"mean": -0.305, "standard_error": 0.072, "cells": 127, "mean_from_the_stack_with_no_layer": -0.09}, "r2SCAN": {"vacuum_step_hafnia_less_silica_eV": -1.75, "slab_gap_eV": 4.251, "highest_filled_state_shares": {"O": 0.97, "Si": 0.0, "Hf": 0.01, "Gd": 0.01, "Dy": 0.0}, "lowest_empty_state_shares": {"O": 0.14, "Si": 0.0, "Hf": 0.86, "Gd": 0.0, "Dy": 0.0}, "threshold_shift_V": -0.17, "largest_force_left_eV_per_angstrom": 0.187, "dopants": {"Dy": {"effective_coordination_number": 5.97, "oxygen_bond_angstrom": 2.308, "share_of_its_oxygens_on_Si": 0.75, "share_of_its_oxygens_on_Hf": 0.58}, "Gd": {"effective_coordination_number": 4.86, "oxygen_bond_angstrom": 2.269, "share_of_its_oxygens_on_Si": 0.73, "share_of_its_oxygens_on_Hf": 0.36}}, "Si_O_Si_bridges": 42, "oxygens_on_one_Si": 12, "O_O_bonds": 0}, "structure_from_the_learned_potentials": {"cell_angstrom": [10.5, 10.5, 28.0], "elements": "O O O O O O O O Si O Si O O O Si O Si O O Si O Si O O Si Si Si O O O Si O O O Si O Si O O O Si O O O O O O O O Si Si Si Si O Si O O O O Si O O Si O Si O Si O O O Si Si Hf O O Hf Hf O O O O Hf O O O O O Hf O Hf O O O O Hf O O Hf O Hf O Hf O O O O O O Hf O O O O Hf Hf Hf O Hf O O Hf O O O Hf O Hf O O O Hf Hf O O Hf O Hf O O O Hf O Hf O Gd O O Dy O O O O Gd Dy", "tags": "0010101011011011001010000001111001010101011010001010001011110011101010112121222212122121111211212112121222112222121121221121221221221121111212111111111111", "positions_angstrom": [[5.346, 7.885, 5.748], [6.791, 5.822, 6.149], [5.714, 0.467, 10.181], [0.037, 2.566, 6.964], [9.384, 2.935, 11.189], [3.437, 4.273, 8.383], [6.708, 7.784, 18.852], [1.665, 0.792, 5.996], [3.839, 1.53, 13.929], [8.137, 4.045, 13.126], [1.586, 2.216, 6.758], [7.558, 4.76, 10.448], [0.857, 7.954, 14.588], [2.336, 8.826, 7.494], [7.072, 10.234, 9.646], [1.554, 3.25, 10.052], [7.77, 0.373, 6.597], [4.191, 5.452, 6.124], [3.685, 3.16, 14.169], [1.474, 7.513, 7.971], [5.408, 4.529, 12.47], [8.383, 5.905, 6.418], [7.542, 0.557, 8.192], [5.347, 9.317, 7.944], [9.937, 8.491, 6.208], [5.214, 8.133, 9.059], [2.143, 9.734, 6.133], [5.725, 7.17, 12.383], [3.985, 8.286, 10.091], [4.624, 1.4, 12.503], [5.273, 1.743, 11.061], [5.153, 6.782, 8.144], [8.458, 3.424, 8.283], [5.852, 4.508, 15.06], [2.932, 2.97, 9.198], [6.409, 9.609, 17.03], [5.375, 6.476, 6.546], [9.623, 9.097, 12.734], [8.534, 5.994, 8.043], [3.731, 5.929, 10.924], [9.028, 3.075, 6.785], [2.377, 0.865, 13.961], [10.056, 4.949, 9.771], [8.937, 9.77, 6.298], [9.667, 6.454, 13.32], [9.098, 7.178, 5.671], [3.725, 9.862, 5.692], [1.899, 6.135, 7.191], [8.203, 10.368, 10.828], [8.52, 4.809, 9.154], [8.37, 10.149, 12.462], [2.922, 4.879, 6.952], [5.168, 9.394, 6.316], [10.449, 7.977, 7.662], [5.825, 8.397, 13.538], [0.84, 8.941, 5.429], [6.673, 8.6, 9.711], [8.804, 0.982, 13.242], [7.039, 9.374, 13.049], [9.864, 7.969, 13.839], [6.382, 10.398, 5.883], [2.355, 1.893, 8.144], [2.805, 7.309, 10.712], [4.136, 2.51, 10.166], [4.71, 4.355, 13.951], [8.192, 1.866, 6.088], [4.672, 5.976, 12.221], [2.261, 3.598, 6.16], [1.698, 7.206, 9.535], [8.988, 4.465, 5.934], [0.237, 3.864, 10.75], [7.837, 3.59, 11.592], [3.87, 2.533, 22.146], [6.761, 2.528, 16.892], [2.581, 4.286, 22.516], [5.415, 7.744, 17.123], [1.204, 4.285, 21.046], [0.082, 9.536, 20.75], [7.862, 6.028, 20.555], [7.856, 9.53, 20.555], [1.427, 0.692, 18.921], [3.866, 9.533, 22.147], [4.0, 7.801, 18.717], [5.335, 6.034, 20.748], [5.02, 7.783, 22.567], [6.705, 4.303, 18.869], [2.608, 9.534, 20.563], [5.636, 4.321, 17.099], [3.759, 5.724, 13.666], [0.237, 4.248, 16.949], [6.822, 6.075, 16.918], [7.826, 7.782, 22.508], [6.7, 0.845, 18.883], [1.417, 7.838, 18.884], [1.203, 7.786, 21.048], [9.313, 9.759, 16.906], [2.575, 0.784, 22.518], [7.949, 9.576, 18.419], [1.3, 6.186, 16.898], [3.872, 6.033, 22.144], [9.461, 2.451, 16.775], [6.455, 4.285, 21.041], [9.218, 0.843, 18.835], [10.267, 7.786, 22.571], [5.022, 4.284, 22.568], [2.578, 7.786, 22.519], [6.686, 2.503, 11.326], [1.754, 4.289, 18.766], [9.115, 9.533, 22.139], [2.612, 6.037, 20.562], [0.084, 2.536, 20.75], [5.331, 9.536, 20.751], [0.391, 4.221, 14.957], [9.117, 2.535, 22.14], [2.685, 2.356, 18.461], [0.061, 0.786, 17.352], [5.018, 0.785, 22.57], [2.758, 9.381, 18.318], [7.825, 0.786, 22.504], [10.265, 0.784, 22.568], [10.373, 7.87, 16.745], [4.281, 2.934, 17.476], [7.828, 4.287, 22.517], [4.399, 9.072, 13.597], [6.448, 0.785, 21.038], [7.859, 2.542, 20.556], [5.452, 0.945, 17.059], [0.087, 6.036, 20.755], [10.269, 4.283, 22.57], [1.31, 9.572, 16.789], [1.202, 0.785, 21.046], [9.116, 6.032, 22.142], [6.151, 7.565, 14.929], [9.313, 5.82, 16.591], [6.451, 7.785, 21.038], [4.696, 0.992, 15.214], [2.637, 6.213, 18.423], [8.945, 7.97, 15.188], [9.206, 7.758, 18.407], [2.61, 2.531, 20.564], [8.181, 6.008, 18.428], [5.332, 2.536, 20.75], [8.127, 2.545, 18.425], [1.431, 2.397, 16.95], [9.943, 2.782, 13.541], [3.813, 8.887, 16.525], [4.232, 5.79, 17.223], [7.856, 5.971, 14.798], [2.122, 7.495, 12.138], [9.32, 4.273, 18.598], [0.744, 4.221, 12.244], [3.894, 0.597, 18.302], [2.652, 9.347, 14.692], [1.342, 5.822, 13.554]]}, "structure_after_r2SCAN": {"cell_angstrom": [10.5, 10.5, 28.0], "elements": "O O O O O O O O Si O Si O O O Si O Si O O Si O Si O O Si Si Si O O O Si O O O Si O Si O O O Si O O O O O O O O Si Si Si Si O Si O O O O Si O O Si O Si O Si O O O Si Si Hf O O Hf Hf O O O O Hf O O O O O Hf O Hf O O O O Hf O O Hf O Hf O Hf O O O O O O Hf O O O O Hf Hf Hf O Hf O O Hf O O O Hf O Hf O O O Hf Hf O O Hf O Hf O O O Hf O Hf O Gd O O Dy O O O O Gd Dy", "tags": "0010101011011011001010000001111001010101011010001010001011110011101010112121222212122121111211212112121222112222121121221121221221221121111212111111111111", "positions_angstrom": [[5.346, 7.885, 5.748], [6.791, 5.822, 6.149], [5.714, 0.394, 10.14], [0.037, 2.566, 6.964], [9.385, 2.862, 11.111], [3.437, 4.273, 8.383], [6.725, 7.641, 18.45], [1.665, 0.792, 5.996], [3.713, 1.47, 13.734], [8.122, 3.925, 13.057], [1.586, 2.216, 6.758], [7.556, 4.729, 10.443], [0.777, 7.753, 14.409], [2.336, 8.826, 7.494], [7.08, 10.195, 9.589], [1.558, 3.225, 10.031], [7.77, 0.373, 6.597], [4.191, 5.452, 6.124], [3.521, 3.099, 13.995], [1.474, 7.513, 7.971], [5.236, 4.372, 12.204], [8.383, 5.905, 6.418], [7.542, 0.557, 8.192], [5.347, 9.317, 7.944], [9.937, 8.491, 6.208], [5.214, 8.133, 9.059], [2.143, 9.734, 6.133], [5.752, 6.987, 12.162], [3.988, 8.316, 10.08], [4.602, 1.378, 12.386], [5.282, 1.698, 10.967], [5.153, 6.782, 8.144], [8.458, 3.424, 8.283], [5.823, 4.336, 14.744], [2.932, 2.97, 9.198], [6.391, 9.484, 16.672], [5.375, 6.476, 6.546], [9.734, 9.002, 12.503], [8.534, 5.994, 8.043], [3.552, 5.948, 10.846], [9.028, 3.075, 6.785], [2.27, 0.765, 13.651], [10.055, 4.933, 9.776], [8.937, 9.77, 6.298], [9.679, 6.31, 13.018], [9.098, 7.178, 5.671], [3.725, 9.862, 5.692], [1.899, 6.135, 7.191], [8.26, 10.34, 10.708], [8.52, 4.809, 9.154], [8.437, 10.018, 12.304], [2.922, 4.879, 6.952], [5.168, 9.394, 6.316], [10.449, 7.977, 7.662], [5.87, 8.268, 13.258], [0.84, 8.941, 5.429], [6.694, 8.559, 9.68], [8.781, 0.809, 13.182], [7.155, 9.144, 12.822], [9.836, 7.814, 13.568], [6.382, 10.398, 5.883], [2.355, 1.893, 8.144], [2.768, 7.414, 10.706], [4.168, 2.486, 10.088], [4.613, 4.225, 13.72], [8.192, 1.866, 6.088], [4.609, 5.875, 12.037], [2.261, 3.598, 6.16], [1.645, 7.298, 9.556], [8.988, 4.465, 5.934], [0.234, 3.814, 10.714], [7.848, 3.501, 11.511], [3.907, 2.404, 21.725], [6.805, 2.405, 16.506], [2.618, 4.157, 22.095], [5.415, 7.604, 16.719], [1.241, 4.156, 20.625], [0.119, 9.406, 20.328], [7.899, 5.899, 20.134], [7.893, 9.401, 20.134], [1.444, 0.559, 18.522], [3.903, 9.404, 21.725], [4.011, 7.685, 18.334], [5.372, 5.905, 20.327], [5.057, 7.654, 22.146], [6.755, 4.17, 18.492], [2.645, 9.404, 20.142], [5.673, 4.181, 16.762], [3.744, 5.658, 13.516], [0.291, 4.133, 16.718], [6.854, 5.914, 16.551], [7.863, 7.653, 22.086], [6.732, 0.73, 18.494], [1.42, 7.705, 18.442], [1.24, 7.657, 20.626], [9.339, 9.61, 16.537], [2.612, 0.654, 22.096], [7.963, 9.433, 18.014], [1.382, 6.028, 16.496], [3.909, 5.904, 21.723], [9.502, 2.327, 16.361], [6.492, 4.156, 20.62], [9.238, 0.714, 18.414], [10.304, 7.657, 22.15], [5.059, 4.155, 22.147], [2.615, 7.657, 22.098], [6.709, 2.421, 11.236], [1.777, 4.164, 18.385], [9.152, 9.404, 21.717], [2.649, 5.908, 20.141], [0.121, 2.407, 20.329], [5.368, 9.406, 20.33], [0.428, 4.125, 14.764], [9.154, 2.405, 21.718], [2.722, 2.195, 18.075], [0.095, 0.647, 16.959], [5.055, 0.656, 22.149], [2.776, 9.243, 17.876], [7.862, 0.657, 22.082], [10.302, 0.655, 22.146], [10.407, 7.752, 16.431], [4.351, 2.799, 17.203], [7.865, 4.158, 22.095], [4.514, 9.054, 13.254], [6.485, 0.656, 20.617], [7.896, 2.413, 20.134], [5.488, 0.837, 16.728], [0.124, 5.907, 20.334], [10.306, 4.154, 22.148], [1.317, 9.474, 16.404], [1.238, 0.656, 20.624], [9.153, 5.903, 21.72], [6.113, 7.426, 14.658], [9.381, 5.723, 16.298], [6.488, 7.656, 20.616], [4.572, 0.916, 14.993], [2.69, 6.095, 18.023], [8.871, 7.817, 14.879], [9.201, 7.65, 18.066], [2.647, 2.402, 20.143], [8.199, 5.894, 18.048], [5.369, 2.406, 20.329], [8.165, 2.409, 18.022], [1.459, 2.272, 16.595], [9.947, 2.599, 13.498], [3.768, 8.644, 16.097], [4.281, 5.643, 16.877], [7.861, 5.828, 14.489], [2.195, 7.69, 12.173], [9.34, 4.126, 18.243], [0.755, 4.113, 12.204], [3.9, 0.443, 17.902], [2.612, 9.145, 14.164], [1.334, 5.66, 13.549]]}, "notes_on_the_results": {"known_limit": "Where our DFT code holds a lanthanide's 4f shell in the core, it uses pslibrary's PAW files with an added f projector. That projector was set by agreement with VASP, so a repeat in VASP isn't wholly independent. "}, "run_times": ["melt and quench of 2 cells with the learned potential PET-MAD, 64 runs (154 atoms): 1,922 to 4,210 s each on 4 vCPUs (AMD EPYC, Intel Xeon).", "r²SCAN relaxation in VASP, 128 runs (154 atoms): 624 to 10,352 s each on 16 vCPUs (AMD EPYC, Intel Xeon).", "HSE06 single point in VASP, 4 runs (154 atoms): 999 to 1,909 s each on 16 vCPUs (AMD EPYC, Intel Xeon)."]}